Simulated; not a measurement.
{"property": "migration barrier of a dopant or an impurity", "host": "Al2O3", "host_structure": "corundum", "guest": "F", "defect": "interstitial F", "charge": -1, "unpaired_electrons": 0, "choice_of_charge": "A rough first look in r²SCAN tried the charges +1 and −1. This one was taken as the lowest of those over part of the gap. It needn't be the stable one at a given Fermi level.", "definition": "The highest point of the lowest path that was found on which the guest can travel without end in at least one direction, counted from the defect's lowest form (a form is a relaxed local minimum), at a fixed charge and spin. As for diffusion in equilibrium, the path needn't pass through that form, though a guest that starts there has to get out of it first. The guest may take a host atom's site while that atom stays beside it (within 3.3 Å for the lowest form, unless the path has a lower one, and about 4.7 Å on the way, or 0.3 Å more in the larger cell). It leaves out the energy to form the defect, and any trapping at others.", "method": "Plane-wave PAW DFT in our DFT code, on the host's r²SCAN lattice, with the supercell fixed and all atoms free. Forms were relaxed from many starts and joined by climbing-image elastic bands, in r²SCAN at 420 eV, in 80 sites with one mean-value k-point. The search then went on from its low forms and hops in 270 sites with the Γ point. In all it took 58 relaxations and 25 bands in r²SCAN. r²SCAN's barrier is from single points on the deciding structures, at 520 eV with one mean-value k-point. HSE06's adds to each of those the change from r²SCAN to HSE06 in the 80-site cell, where both relaxed the forms and the bands. HSE06 had no search of its own. The barrier has no spin polarisation. Single points at 420 eV, with the searches' k-points, then tested the lowest form and the highest saddle against r²SCAN's triplet and, if that lay under 2.5 eV above, against a start with opposite spins. Warnings about magnetism can come from those. A charged cell has a uniform background, and no correction, which would nearly cancel in a barrier. There is no zero-point, thermal, spin–orbit or added dispersion term.", "known_errors": "Against measured barriers of interstitials, r²SCAN missed 13 in covalent semiconductors, mostly silicon, by 0.11 eV on average (at worst 0.75 too low); 5 of H, Li and He in TiO₂, SnO₂ and In₂O₃ by 0.42 eV on average (at worst 1.15 too low); and 10 loosely measured ones, most in nitrides, by 0.43 eV on average (at worst 1.15 too low). HSE06 did about as well. None was of a halogen or in HfO₂, ZrO₂ or Al₂O₃, and a measured barrier can include trapping or be along a harder direction. The search can miss a lower form or path. A second one, with other random starts and twice the effort, moved 3 of 97 barriers by over 0.1 eV. VASP, on the same structures, came within 0.02 eV of 18 r²SCAN barriers of closed-shell defects in hosts with a gap, on average, and 0.11 at worst.", "migration_barrier_eV": {"r2SCAN": 2.41, "HSE06": 2.36}, "r2SCAN_barrier_is_for_travel": "in all three dimensions", "directions": {"about": "These are r²SCAN's as relaxed, and those by extent count from form A. Directions and planes are in the conventional cell, and stand for their equivalents, which together may span more dimensions than one path does. All but the lowest had a lighter search, and so are upper bounds.", "r2SCAN_barriers_by_extent_of_travel_eV": {"in all three dimensions": 2.41}}, "path": {"about": "Structures and energies here are r²SCAN's as relaxed, before the final single points, and energies count from form A. A letter stands for all of a form's copies by symmetry, and a hop may be taken either way. Up to five of the lowest forms are listed, with those on the path. Other atoms than those named may lie well off their sites.", "forms": {"A": {"r2SCAN_energy_eV": 0.0, "is": "F between the sites. Nearest to the guest are 2 Al at 1.79 Å and 6 O at 2.18 to 2.19 Å."}, "B": {"r2SCAN_energy_eV": 2.39, "is": "F 0.4 Å from a site of Al, with a displaced Al atom 1.6 Å from it. Nearest to the guest are 1 Al at 1.64 Å and 1 Al at 2.03 Å."}}, "hops": [{"hop": 1, "between": ["A", "A"], "largest_moves": "F by 3.5 Å", "r2SCAN_energies_along_it_eV": [0.0, 0.4, 0.84, 1.38, 2.13, 2.41, 2.13, 1.39, 0.84, 0.4, 0.0], "is_the_highest": true}], "a_sequence_of_hops_that_repeats": [1], "at_the_highest_saddle": "Nearest to the guest are 4 Al at 1.92 to 1.96 Å and 5 O at 2.03 to 2.29 Å."}, "r2SCAN_as_relaxed_by_sites_in_the_supercell_eV": {"80": 2.25, "270": 2.41, "80, for the larger cell's form and saddle": 2.48}, "structures": {"about": "The cells are the host's r²SCAN ones. The atoms are those within 4.5 Å of the guest, in Å from it, as r²SCAN relaxed them. The saddle needn't lie beside the lowest form.", "space_group": "R-3c (167)", "conventional_cell_ang": [[4.759, 0.0, 0.0], [-2.379, 4.121, 0.0], [0.0, 0.0, 12.995]], "supercell_ang": [[-7.138, -12.364, 0.0], [-7.138, 12.364, 0.0], [0.0, -8.242, -12.995]], "lowest_form": ["F 0.00 0.00 0.00", "Al 0.00 0.00 1.79", "Al 0.00 0.00 -1.79", "O -1.83 -0.09 -1.19", "O -0.83 -1.63 1.19", "O -0.99 1.54 1.19", "O 1.00 -1.54 -1.19", "O 1.84 0.10 1.19", "O 0.84 1.64 -1.19", "Al -2.40 -1.39 0.23", "Al 0.01 -2.78 -0.23", "Al -2.41 1.39 -0.23", "Al 0.00 2.78 0.23", "Al 2.41 -1.39 0.23", "Al 2.41 1.39 -0.23", "O -3.11 0.11 1.08", "O -1.65 -2.64 -1.08", "O -1.45 2.75 -1.08", "O 1.46 -2.75 1.08", "O 3.11 -0.11 -1.08", "O 1.66 2.64 1.08", "O -1.46 0.00 3.24", "O -0.73 -1.27 -3.24", "O 0.73 -1.27 3.24", "O -0.73 1.27 -3.24", "O 0.74 1.27 3.24", "O 1.47 0.00 -3.24", "Al -2.39 -1.36 -2.43", "Al -2.37 1.40 2.43", "Al -0.01 -2.76 2.43", "Al 0.02 2.76 -2.43", "Al 2.38 -1.39 -2.43", "Al 2.40 1.36 2.43", "O -3.88 -1.40 -1.09", "O -0.72 -4.07 1.09", "O -3.16 2.66 1.09", "O 3.16 -2.66 -1.09", "O 0.73 4.07 -1.09", "O 3.89 1.41 1.09", "O -3.32 -2.77 1.08", "O -4.06 1.50 -1.08", "O 0.74 -4.26 -1.08", "O -0.73 4.26 1.08", "O 4.06 -1.49 1.08", "O 3.33 2.77 -1.08"], "highest_saddle": ["F 0.00 0.00 0.00", "Al 1.30 0.19 -1.39", "Al 1.30 -0.19 1.39", "Al -1.05 -1.41 0.86", "Al -1.05 1.41 -0.86", "O 0.73 -1.83 0.50", "O 0.73 1.83 -0.50", "O -2.15 0.00 0.00", "O -0.36 0.17 -2.26", "O -0.36 -0.17 2.26", "O 2.66 0.00 0.00", "Al 1.32 -2.82 -0.78", "Al 1.32 2.82 0.78", "O 1.98 -1.44 -2.12", "O 1.98 1.44 2.12", "O -1.82 -2.87 0.02", "O -1.82 2.87 -0.02", "O -0.18 -2.72 -2.13", "O -0.18 2.72 2.13", "Al -1.09 -1.35 -3.01", "Al -1.09 1.35 3.01", "O 2.30 1.40 -2.28", "O 2.30 -1.40 2.28", "O -0.46 2.75 -2.34", "O -0.46 -2.75 2.34", "O -2.57 1.39 -2.18", "O -2.57 -1.39 2.18", "Al -3.48 0.02 -1.32", "Al -3.48 -0.02 1.32", "O -2.74 -1.48 -2.17", "O -2.74 1.48 2.17", "Al -1.11 1.41 -3.53", "Al -1.11 -1.41 3.53", "Al 3.68 -1.39 0.85", "Al 3.68 1.39 -0.85", "O 3.02 -2.89 -0.01", "O 3.02 2.89 0.01", "O 0.34 -4.24 -0.03", "O 0.34 4.24 0.03", "Al 1.26 -2.78 3.00", "Al 1.26 2.78 -3.00", "O -4.24 -1.28 0.00", "O -4.24 1.28 0.00", "Al -1.09 -4.12 -1.31", "Al -1.09 4.12 1.31", "Al -3.47 -2.74 -0.83", "Al -3.47 2.74 0.83", "Al -1.09 -4.15 1.35", "Al -1.09 4.15 -1.35"]}, "warnings_in_any_run_including_those_set_aside": {"cutoff_below_recommended": "The cutoff of 420 eV is below the recommended 500 eV.", "neb_end_point": "The last end point is at least 2.076 eV higher than another geometry on the same side of the energy maximum, so the barrier from this end point is underestimated.", "lost_moment": "An atom or the cell lost its initial magnetic moment."}, "run_times": ["a first look at one charge, with several r²SCAN relaxations side by side, in our DFT code (81 atoms): 105 s on 16 vCPUs (AMD EPYC).", "a stretch of the search, which is many r²SCAN relaxations and elastic bands, in our DFT code, 3 runs (81 to 271 atoms): 451 to 1,192 s each on 16 vCPUs (AMD EPYC).", "r²SCAN single point, in our DFT code, 2 runs (81 atoms): 11 to 14 s each on 16 vCPUs (AMD EPYC).", "r²SCAN single point, at the higher cutoff and on the finer mesh, in our DFT code, 3 runs (271 atoms): 31 to 42 s each on 16 vCPUs (AMD EPYC).", "relaxations in r²SCAN and then in HSE06, in our DFT code (81 atoms): 38 s on 16 vCPUs (AMD EPYC).", "elastic bands in r²SCAN and then in HSE06, with their ends' relaxations, in our DFT code, 2 runs (81 atoms): 193 to 219 s each on 16 vCPUs (AMD EPYC).", "HSE06 single point, in our DFT code (81 atoms): 24 s on 16 vCPUs (AMD EPYC).", "r²SCAN single points that test a closed shell against spin-polarised states, in our DFT code, 3 runs (81 to 271 atoms): 32 to 128 s each on 16 vCPUs (AMD EPYC)."]}